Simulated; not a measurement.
{"formula": "YMgRh", "space_group": "Pnma", "property": "optical response and colour of a metal", "method": {"name": "r²SCAN", "program": "dft", "known_error": "In our tests on 21 metals, its reflectance near 633 nm missed the measured one by 4 percentage points in the median, but by 19 to 28 in copper, TiN and AuAl₂, and in an earlier test by 38 in VN."}, "notes": ["The spectrum is that of independent particles, without local fields or spin–orbit coupling. The free electrons' damping isn't calculated, but taken as 0.1 eV. The transitions between bands are smeared by 0.1 eV, and their lifetimes, which would smooth peaks and dips, are left out.", "A reflectance is a flat surface's at normal incidence, and the colour is that of its mirror reflection in daylight. They and ε are means over polarisations. The film is free-standing and has that mean ε, and the sunlight is AM1.5G. The sphere is far smaller than the wavelength, and a value for a range is a mean over photon energy.", "The lowest plasmon is taken as the first energy at which ε₁ rises through zero with an ε₂ under 2, or under 5 if that zero is sharp. The strongest peak of energy loss can lie far higher. Over 8 eV ε₁ often grazes zero, so the plasmon can be many eV wide, and another zero could have counted. Its energy hasn't been tested against measurement."], "caution": "The crystal's structure or ground state is in some doubt; see the notes after the results.", "values": {"unscreened_plasma_energy_of_free_electrons_eV": 3.78, "least_unscreened_plasma_energy_over_polarisations_eV": 3.44, "polarisation_of_plasmon_and_onset": "along b", "lowest_plasmon_eV": 12.22, "interband_onset_eV": null, "reflectance_percent": {"450 nm": 56, "550 nm": 56, "633 nm": 56, "650 nm": 56}, "permittivity_at_633_nm": {"ε1": -2.4, "ε2": 20}, "interband_ε2": {"0.5 eV": 47, "0.75 eV": 36, "1 eV": 38, "1.25 eV": 32, "1.5 eV": 25, "2 eV": 20, "3 eV": 13, "5 eV": 4.7}, "plasmonic_quality_−ε1/ε2_at_633_nm": 0.12, "colour_CIELAB": {"L*": 80, "a*": 0, "b*": 0, "C*": 1}, "sunlight_absorbed_by_an_opaque_piece_percent": 40, "daylight_through_a_10_nm_film_percent": 23, "width_of_hyperbolic_range_eV": 0.0, "absorption_of_a_small_sphere_in_water_um2_per_um3": {"400 to 700 nm": 16, "700 to 1350 nm": 5.2}, "mean_interband_ε2_from_800_to_2500_nm": 35}, "structure": {"cell": {"a": 7.057, "b": 4.094, "c": 8.539}, "sites": [["Y", "4c", 0.0362, 0.25, 0.176], ["Mg", "4c", 0.1362, 0.25, 0.5574], ["Rh", "4c", 0.252, 0.25, 0.8689]], "relaxed_in": "r²SCAN", "starting_structure": "a calculated one from the Alexandria database"}, "ground_state": {"method": "r²SCAN", "program": "dft", "energy_above_hull_meV_per_atom": 0, "magnetic_order": "none"}, "notes_on_the_results": {"notes": ["The free electrons' plasma energy is 3.78 eV (3.7 along a, 4.1 along b and 3.4 along c). The plasmon is given for light polarised along b, where the crystal conducts best. That polarisation's ε₁ first rises through zero at 0.88 eV, but with an ε₂ of 34 that is too damped to count as a plasmon. The lowest zero that is sharp, or has little loss, is the plasmon at 12.22 eV.", "For light polarised along b, the ε₂ of the transitions between bands is already over 1 at 0.3 eV, the lowest energy that is looked at, so no onset is given. A clear window, in which it stays under 1 just above the plasmon, is looked for only where the plasmon lies under 5 eV.", "At 633 nm, by axis, ε is −2.2 + 22i along a, −5.2 + 23i along b and 0.26 + 16i along c. Depending on the polarisation, it reflects 57% along a, 60% along b and 50% along c, a contrast of 10 points.", "The absorption of a small sphere of it in water has no strong, clear peak between 0.5 and 5 eV, but rises to 114 μm² per μm³ by 5 eV. The sphere's plasmon needs ε₁ near −3.5 and a small ε₂.", "From 1.22 eV to 1.46 eV, ε₁ is negative for one polarisation and positive for another, and that is the widest of several such stretches. But to count as hyperbolic it has to be larger in size than ε₂ in both, and no such range is 0.05 eV wide. Within that stretch it comes nearest at 1.32 eV, where ε is −7.1 + 33i along a, 2.0 + 29i along b and −12 + 31i along c.", "The remaining notes are on the crystal's structure and ground state.", "Learned potentials relaxed some other structures of this formula and put them higher, and DFT didn't calculate them, so one may still be lower."]}, "run_times": {"this_property": ["r²SCAN single point with independent-particle optics (12 atoms, 240 k-points, 120-point k-mesh for the optics, 189 bands, k·p interpolation between the k-points): 1.8 min on 4 vCPUs (AMD EPYC)."]}}